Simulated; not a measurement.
{"material": "Im-3m Cr(100) on P4/mmm TiAlN₂(001) [rock salt (100)]", "family": "joints between two conductors", "design": {"substrate": "TiAlN2", "film": "Cr", "fit": 1}, "method": "One abrupt interface between two stoichiometric slabs in vacuum, at 0 K, with the film strained to the substrate. Indices are on the axes of each space group's standard setting. Each crystal was relaxed beforehand in r²SCAN+rVV10 in VASP. The learned potential PET-MAD ranked its faces and endings, and with D3 chose the arrangement, and but for magnetic metals and some other magnets set the film's thinning and inner displacements and each slab's far face, which DFT holds as they are. r²SCAN+rVV10 in our DFT code (PAW, 480 eV, dipole correction) relaxed up to 6 Å on each side of the interface, and the same atoms of each slab alone, for up to three pairs of endings. The values are those of the pair with the highest work of separation less the cost of its two cuts, which is the potential's less what the bare slabs gain in DFT.", "check_against_measurements": {"summary": "The works were compared with published values for 30 pairs. The 6 pairs of solid elements, whose values rest on estimated surface energies, were 0.27 J/m² off (root mean square), but the 24 of a metal on a carbide, nitride or boride, mostly measured as liquid drops and then raised by 28% (the median by which the solid metals' calculated surface energies exceed their liquids' measured surface tensions), were 1.3 J/m² too high on average, and their differences hardly beat predicting none (1.15 against 1.26 J/m²). The work functions of 41 faces, nearly all of elements, were 0.31 eV off, and 0.11 eV too low on average. Works between other compounds, and the distance, are unchecked. About a fifth of the library was added after this comparison: most of its magnets, ordered alloys and semimetals, every crystal of over 24 atoms, and those with Pr, Nd or a noble gas.", "properties": {"work of separation": {"bar": "missed, with an error in a change of 1.18 J/m², against a bar of 0.45 and 1.44 for predicting no change", "least_change_taken_as_resolved": "1.45 J/m²"}, "contact potential": {"bar": "missed, with an error in a change of 0.41 eV, against a bar of 0.30 and 0.82 for predicting no change", "least_change_taken_as_resolved": "0.45 eV"}}}, "warnings": ["r²SCAN makes chromium's moments several times too large, and its real order is a spin-density wave, so these values needn't be real chromium's.", "Under this face, TiAlN₂'s ordered cell has planes with unlike shares of Al and Ti, where a random alloy's are alike. So its bare levels and the values belong to this ordering and ending, and needn't be the alloy's.", "TiAlN₂ is a small ordered cell, which stands for a crystal whose mixed atoms are usually disordered.", "Chromium's calculated lattice constant is 2.3% over the measured one, so the strains aren't real chromium's.", "Nothing tests how far the two crystals would react in time, or whether this interface could be grown. Other faces, endings or oxygen contents can give very different values."], "substrate": {"formula": "TiAlN2", "space_group": "P4/mmm", "lattice_lengths_A": [2.923, 2.923, 4.207], "face": "(001)", "cells_in_the_ending": 1, "outer_planes_before_relaxing": "TiN, AlN at 2.1 Å", "on_the_relaxed_bare_face": "each element's outermost atom lies at a depth of 0.0 Å for N, 0.0 Å for Ti and 2.1 Å for Al", "bare_work_function_eV": 1.64}, "film": {"formula": "Cr", "space_group": "Im-3m", "lattice_lengths_A": [2.951, 2.951, 2.951], "face": "(100)", "cells_in_the_ending": 1, "outer_planes_before_relaxing": "Cr, Cr at 1.5 Å, Cr at 3.0 Å", "space_group_note": "The group is that without the spins. The cell was relaxed in a magnetic order of lower symmetry.", "note": "The lattice lengths are the unstrained crystal's, and the bare levels the strained film's.", "bare_work_function_eV": 3.82}, "fit": "1 cell of Cr(100) on 1 of TiAlN₂(001), with [001] along [100], in 8.5 Å² and 20 atoms; the film is strained by −0.9% and −0.9% in the plane and +1.0% along its normal", "values": {"work_of_separation_J_per_m2": 4.86, "shortest_distance_across_A": 2.05, "contact_potential_eV": 2.17}, "standard_errors": {}, "definitions": {"work_of_separation_J_per_m2": "The energy to part the interface into two relaxed slabs, with the film still strained.", "shortest_distance_across_A": "The shortest distance between an atom of the substrate and one of the film.", "contact_potential_eV": "The film's work function less the substrate's, on the bare faces that join."}, "search": ["the learned potential PET-MAD, with D3's dispersion, relaxed 32 placings of 2 pairs of endings, and has a work of separation of 5.39 J/m² for this one", "TiAlN₂ ends, before relaxing and in one cell of its face, in TiN, AlN at 2.1 Å", "Cr ends, before relaxing and in one cell of its face, in Cr, Cr at 1.5 Å, Cr at 3.0 Å", "TiAlN₂'s indices are on its ordered cell's axes, and its (001) is the (100) face of its parent rock salt", "the potential has no spin, and was given V in place of Cr", "in the search, magnetic Cr kept its bulk's structure throughout"], "other_endings": ["in the same DFT with TiAlN₂ ending in AlN, TiN at 2.1 Å, which ranks 1.35 J/m² behind: contact potential +1.24 eV and work of separation 3.51 J/m², with a bare work function of 2.58 eV for TiAlN₂ and Cr–N nearest across (its joined cell's furthest atom, of Cr, moved 0.14 Å)"], "bonding": "shortest distance across 2.05 Å (Cr–N, the film's atom first); contacts within 1.17 times their covalent radii and 0.7 Å of both atoms' shortest: Cr–N 11.7 per nm² at 2.05 Å, Cr–Ti 58.5 per nm² at 2.72–3.13 Å", "magnetism": ["bulk Cr is antiferromagnetic, with 2.7 µB on Cr, which came lowest from 3 collinear starts in VASP's r²SCAN before it was relaxed, by 293 meV for each magnetic atom; longer and non-collinear orders weren't tried, and the real crystal's may differ", "in our DFT code's spheres, which differ from VASP's, its magnetic atoms nearest the interface have 1.7 µB on Cr, against 3.2 µB on Cr at the bare face; inside the slab they have 2.4 µB on Cr", "Cr's cells are counted as magnetic ones, and its slab's moments needn't cancel", "with spins started as in the bulk, the joined cell has −1.2 µB, and its parts 0.0"], "moments_of_the_structures_atoms_bohr_magnetons": [0.0, 0.0, 0.01, 0.0, -0.0, -0.0, 0.0, -0.0, -0.0, -0.0, -0.17, 0.01, -3.25, 2.62, -2.43, 2.45, -2.36, 2.37, -2.13, 1.73], "structure": {"cell_A": [[2.923, 0.0, 0.0], [0.0, 2.923, 0.0], [0.0, 0.0, 36.0]], "symbols": "Al N Ti N Al N Ti N Al N Ti N Cr Cr Cr Cr Cr Cr Cr Cr", "substrate_atoms": 12, "positions_from_the_learned_potential_A": [[2.92, 0.0, 6.65], [1.46, 1.46, 6.57], [1.46, 1.46, 8.73], [2.92, 2.92, 8.73], [0.0, 0.0, 10.81], [1.46, 1.46, 10.81], [1.46, 1.46, 12.91], [0.0, 2.92, 12.87], [0.0, 2.92, 15.01], [1.46, 1.46, 14.94], [1.46, 1.46, 17.14], [0.0, 2.92, 16.95], [1.47, 1.46, 29.43], [0.0, 2.92, 27.94], [1.47, 1.46, 26.45], [0.0, 2.92, 24.96], [1.47, 1.46, 23.47], [0.0, 2.92, 21.98], [1.47, 1.46, 20.49], [0.0, 2.92, 19.0]], "relaxed_positions_A": [[2.92, 0.0, 6.65], [1.46, 1.46, 6.57], [1.46, 1.46, 8.73], [2.92, 2.92, 8.73], [0.0, 0.0, 10.81], [1.46, 1.46, 10.81], [1.46, 1.46, 12.92], [0.0, 2.92, 12.88], [0.0, 2.92, 15.08], [1.46, 1.46, 14.98], [1.46, 1.46, 17.29], [0.0, 2.92, 17.0], [1.46, 1.46, 29.33], [0.0, 2.92, 27.84], [1.46, 1.46, 26.35], [0.0, 2.92, 24.86], [1.46, 1.46, 23.38], [0.0, 2.92, 21.92], [1.46, 1.46, 20.42], [0.0, 2.92, 19.05]], "largest_force_eV_per_A": 0.03}, "run_times": ["structure search with the learned potential PET-MAD and D3 (20 atoms): 86 s on 16 vCPUs (AMD EPYC).", "r²SCAN+rVV10 relaxation of a slab in our DFT code, 5 runs (8 to 20 atoms): 25 to 71 s each on 16 vCPUs (AMD EPYC).", "r²SCAN+rVV10 single point of a slab in our DFT code, 5 runs (8 to 20 atoms): 8 to 40 s each on 16 vCPUs (AMD EPYC, Intel Xeon)."]}